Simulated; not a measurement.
{"formula": "CuWO4", "space_group": "P-1", "property": "relaxed structure and ground state", "method": {"name": "PBE+U (U = 6.2 eV on W)", "program": "dft", "in_general": "The crystal is relaxed with density functional theory in a plane-wave PAW code, using PBE+U, with spin. That is PBE, a GGA functional, with Dudarev's U of 2.4 eV on V, 2.8 eV on Cr, 3.9 eV on Mn, 3.5 eV on Fe, 3.32 eV on Co, 6.2 eV on Ni, 4.38 eV on Mo and 6.2 eV on W. DFT starts from a learned potential's guess (PET-MAD or PET-OMat) where that lies near the starting structure, and from the starting structure too where the guess goes far. A few collinear magnetic orders are tried wherever a moment survives, and the relaxation keeps the starting symmetry unless such an order, or an order of the orbitals, lowers it. All this is at 0 K, for perfectly ordered crystals, without zero-point energy, spin–orbit coupling or long-range dispersion forces. Each U acts on the metal's d orbitals, made orthogonal to its neighbours' orbitals. The values are those that Wang et al. use (2021, Sci. Rep. 11, 15496), but we refitted V's, Cr's and Fe's to measured enthalpies, since theirs act on other orbitals and are too strong on these. With a U the d electrons can settle in several states. So where a magnetic ion's electrons have a choice of orbitals, or a magnet has little or no gap, the DFT code searches for the lowest state within the cell. Where its orbitals have less symmetry than the crystal, the atoms are free to follow.", "caveats": ["The reference energies of O₂, F₂, Cl₂ and each metal with a U, and most values of U, were fitted to measured formation enthalpies, which may have included this crystal's."]}, "values": {"volume_Å3_per_atom": 11.98, "density_g_per_cm3": 7.19, "formation_energy_eV_per_atom": -1.703, "band_gap_eV": 0.79, "least_direct_gap_eV": 0.82, "magnetic_order": "antiferromagnetic", "net_spin_moment_μB_per_formula_unit": 0.0, "largest_atomic_spin_moment_μB": 0.57}, "structure": {"cell": {"a": 4.887, "b": 4.936, "c": 6.1, "alpha": 86.34, "beta": 78.94, "gamma": 85.01}, "sites": [["Cu", "2i", 0.0094, 0.2539, 0.347], ["W", "2i", 0.48, 0.2577, 0.8331], ["O", "2i", 0.2307, 0.9027, 0.38], ["O", "2i", 0.2574, 0.4372, 0.663], ["O", "2i", 0.2897, 0.9571, 0.9229], ["O", "2i", 0.2912, 0.432, 0.1241]], "relaxed_in": "PBE+U (U = 6.2 eV on W)", "starting_structure": "a measured one from the Crystallography Open Database", "before_relaxation": {"space_group": "P-1", "cell": {"a": 4.71, "b": 4.885, "c": 5.845, "alpha": 88.35, "beta": 82.8, "gamma": 87.49}, "sites": [["Cu", "2i", 0.0065, 0.2445, 0.3392], ["W", "2i", 0.4775, 0.2553, 0.8271], ["O", "2i", 0.2365, 0.9015, 0.3802], ["O", "2i", 0.2527, 0.4255, 0.6433], ["O", "2i", 0.2825, 0.9465, 0.909], ["O", "2i", 0.2845, 0.4271, 0.1222]]}}, "measured": ["Measured at an unlisted temperature: a = 4.710 Å, b = 4.885 Å, c = 5.845 Å, α = 88.35°, β = 82.80° and γ = 87.49° (Schofield et al., Acta Crystallographica B, 1997; COD 2101692). The relaxed volume is 7.8% larger. In the measured cell, the relaxed fractional coordinates put every atom within 0.14 Å of its measured place."], "notes_on_the_results": {"notes": ["Relaxed CuWO₄: space group P-1, 12 atoms in the primitive cell, 11.98 Å³ per atom, 7.19 g/cm³", "Neighbours: Cu has 6 O (4 at 1.92 to 2.00 and 2 at 2.70 to 2.71 Å) [CuO₄ square, angles 81 to 97°; 1 more O at 3.08 Å]. W has 6 O at 1.79 to 2.20 Å [WO₆ octahedron, uneven bonds, angles 73 to 103°]. O1 has 1 W at 1.88 Å and 2 Cu at 1.98 and 2.00 Å. O2 has 1 W at 1.79 Å and 2 Cu at 1.92 and 2.70 Å. O3 has 2 W at 1.82 and 2.20 Å (104° apart) and 1 Cu at 2.71 Å. O4 has 1 Cu at 1.96 Å and 2 W at 2.03 and 2.04 Å. The shortest Cu–Cu distance is 3.03 Å, W–W 3.17 Å and Cu–W 3.47 Å.", "Formation energy: −1.703 eV per atom, from fcc Cu (space group Fm-3m), W's fitted energy and O₂'s fitted energy.", "Magnetism: antiferromagnetic, with no net moment. Spins are opposed in all of the Cu–Cu pairs at 3.03 Å and in none at 3.14 Å. The spins form alternating (1 −1 2) layers, 2.3 Å apart. The moments within atomic spheres, whose radii are about 0.4 of each atom's shortest bond and so grow with it, are Cu ±0.57, O2 ±0.05, O4 ±0.05 μB.", "This is the lowest state found from 23 collinear starts. On the structure relaxed from parallel spins, rougher runs with fewer k-points give the states these energies in meV per Cu, by the share of Cu–Cu pairs that are opposed: this order (all at 2.99 Å, none at 3.15 Å, none at 4.78 Å and all at 4.88 Å), −34; half at 2.99 Å, half at 3.15 Å, half at 4.78 Å and half at 4.88 Å, −30; all at 2.99 Å, all at 3.15 Å, all at 4.78 Å and none at 4.88 Å, −30; all at 2.99 Å, none at 3.15 Å, all at 4.78 Å and none at 4.88 Å, −28; parallel, 0. With each relaxed and with the full k-points, this state lies 37 meV per Cu below parallel spins. The list leaves out further states, from −28 up.", "Occupations of the d shells' natural orbitals, out of 1 for each spin, with U = 6.2 eV on W: W, 0.39, 0.38, 0.35, 0.34, 0.33 in both spins.", "Band gap (PBE+U): 0.79 eV, indirect. The least direct gap is 0.82 eV. That is in the zone of the magnetic cell, which is twice as large as the crystal's primitive cell and folds its bands."]}, "run_times": {"this_calculation": ["PBE+U single point, 12 runs (12 atoms): from 5 s (80 k-points, light settings) to 16 s (72 k-points, spin-polarised) on 4 vCPUs (AMD EPYC), summing to 2.0 min.", "PBE+U single point, 21 runs (spin-polarised): from 5 s (24 atoms, 40 k-points, light settings) to 26 s (24 atoms, 72 k-points, light settings) on 16 vCPUs, summing to 4.0 min.", "PBE+U relaxation, 4 runs (spin-polarised): from 14 s (12 atoms, 126 k-points, 2 steps) to 30 s (24 atoms, 72 k-points, 6 steps) on 16 vCPUs, summing to 82 s.", "PBE+U single point with band energies, 2 runs (24 atoms, 144 k-points, spin-polarised): 38 s (bands at 30 k-points) and 1.8 min (bands at 252 k-points) on 16 vCPUs.", "Together these used 2.2 vCPU-hours."]}}